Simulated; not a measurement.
{"formula": "KH2SI", "space_group": "Pmma", "property": "refractive index and optical absorption", "method": {"name": "r²SCAN+rVV10 by independent particles, moved to HSE06's gap, without excitons, local fields, phonons or spin–orbit coupling", "program": "dft", "known_error": "In our tests on 54 crystals with direct gaps over 1.2 eV, it missed the refractive index measured below the gap by 3% on average, while Abbe numbers were about a quarter too high, and absorption near the edge was often only half the measured."}, "notes": ["Local fields would lower the index and the absorption most for light polarised perpendicular to its layers. In our tests on four layered semiconductors, that index less the one within the layers was 0.2 to 0.6 too high, so a large birefringence may be half the real one, and a small one many times too small or of the wrong sign. If p, d or f levels of I form a band edge, spin–orbit coupling mixes them, which can shrink the spread between polarisations.", "The remaining notes are on the crystal's structure and ground state.", "The gap in r²SCAN+rVV10 is typically 20 to 30% too narrow, by our tests.", "With spin–orbit coupling a gap in r²SCAN+rVV10 is usually too narrow, so it needn't be nearer the real one than the gap without."], "caution": "Some of these results are doubtful; see the notes after them.", "structure": {"cell": {"a": 9.267, "b": 4.915, "c": 6.459}, "sites": [["K", "2a", 0, 0, 0], ["H", "4k", 0.25, 0.1989, 0.5043], ["S", "2e", 0.25, 0, 0.3591], ["I", "2f", 0.25, 0.5, 0.8665]], "relaxed_in": "r²SCAN+rVV10", "starting_structure": "a calculated one, made by putting other elements into a structure from the Materials Project or the Crystallography Open Database and relaxing it with the learned potential PET-OMat"}, "values": {"refractive_index_at_long_wavelengths": 1.67, "electronic_permittivity": 2.78, "refractive_index_at_589_nm": 1.7, "refractive_index_at_589_nm_by_polarisation": {"along a": 1.64, "along b": 1.72, "along c": 1.75}, "birefringence_at_long_wavelengths": 0.097, "birefringence_at_589_nm": 0.111, "abbe_number": 26, "onset_of_direct_absorption_at_1_per_μm_eV": 5.04, "onset_above_band_gap_eV": 0.07, "onset_of_direct_absorption_at_10_per_μm_eV": 5.68, "direct_absorption_at_589_nm_per_μm": 0, "efficiency_of_an_ideal_solar_cell_0.5_μm_thick_by_direct_absorption_percent": 0.0}, "ground_state": {"method": "r²SCAN+rVV10", "program": "dft", "energy_above_hull_meV_per_atom": 37, "magnetic_order": "none"}, "notes_on_the_results": {"notes": ["Every transition is moved up by 0.57 eV, which makes the least direct gap 4.98 eV, as in HSE06. That is also its band gap, to within 0.02 eV.", "The transition across r²SCAN+rVV10's least direct gap, at Γ, is allowed: its Kane energy 2|p|²/m is 2.43 eV, as a mean over polarisations (0.00 along a, 0.00 along b and 7.3 along c). Another strong transition lies only 0.10 eV higher, and isn't counted.", "Some polarisation reaches 1 per μm at 4.99 eV, and at 5.12 eV all of them do, a spread of 0.13 eV. By axis, it is first reached at 5.12 eV along a, 5.11 eV along b and 4.99 eV along c.", "Up to 12 eV, the mean ε₂, smoothed by 0.1 eV, has peaks of 4.6 at 6.1 eV, 4.3 at 7.6 eV, 2.5 at 9.6 eV and 2.8 at 11.3 eV.", "Spin–orbit coupling, which is left out, narrows the least direct gap by 0.27 eV, and may move the onsets by as much.", "The onsets share the error of HSE06's gap. In our tests on crystals other than halides to which it gave 4 to 6 eV, HSE06 missed 14 measured band gaps by 0.4 eV on average, nearly always too narrow, and 28 edges of absorption by as much, either way."]}, "run_times": {"this_property": ["HSE06 single point with band energies (10 atoms, 16 k-points, bands at 5 k-points): 5 s on 16 vCPUs (AMD EPYC).", "r²SCAN+rVV10 single point with independent-particle optics (10 atoms, 72 k-points, 36-point k-mesh for the optics, 87 bands, k·p interpolation between the k-points): 54 s on 4 vCPUs (Intel Xeon).", "r²SCAN+rVV10 single point with independent-particle optics (10 atoms, 72 k-points, 1 k-point for the optics, 26 empty bands): 27 s on 4 vCPUs (Intel Xeon).", "Together these used 6.7 vCPU-minutes."]}}